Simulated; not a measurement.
{"formula": "P4O9", "space_group": "R-3c", "property": "band gap", "method": {"name": "HSE06, without phonons or spin–orbit coupling, but for the values that name the coupling", "program": "dft", "known_error": "In our tests on crystals of molecules or rare-gas atoms, HSE06's gap was 2 to 4.6 eV narrower than our G₀W₀'s and 3.8 narrower than one measured band gap, though 0.3 above one edge of absorption."}, "notes": ["HSE06's band edges were sought on its k-mesh, at points where the ground state's bands lie at or near their edges, and where its own levels pointed to a narrower gap. So a place that symmetry doesn't fix is usually taken from those bands, and is only rough.", "Coordinates of k are in the reciprocal axes of the conventional cell."], "values": {"band_gap_eV": 6.92, "gap_type": "indirect", "valence_top_at": "near k = (0, 0, 0.5)", "conduction_bottom_at": "near k = (0, 0.56, 0.11)", "least_direct_gap_eV": 7.0, "least_direct_gap_at": "near k = (0.22, 0, 0.56)", "band_gap_with_spin_orbit_eV": 6.92}, "structure": {"cell": {"a": 9.487, "c": 24.557}, "sites": [["P", "12c", 0, 0, 0.0738], ["P", "36f", 0.059, 0.1934, 0.1718], ["O", "36f", 0.017, 0.4357, 0.6387], ["O", "36f", 0.0513, 0.1703, 0.8088], ["O", "36f", 0.0507, 0.1725, 0.1083]], "relaxed_in": "r²SCAN+rVV10", "starting_structure": "a calculated one from the Materials Project"}, "ground_state": {"method": "r²SCAN+rVV10", "program": "dft", "energy_above_hull_meV_per_atom": 48, "band_gap_eV": 5.85, "magnetic_order": "none"}, "notes_on_the_results": {"notes": ["Spin–orbit coupling doesn't change the gap in r²SCAN on this structure, and so is taken not to change HSE06's."]}, "run_times": {"this_property": ["HSE06 single point with band energies (52 atoms, 2×2×2 k-mesh, bands at 3 k-points): 41 s on 16 vCPUs (AMD EPYC).", "r²SCAN single point, 2 runs (52 atoms): 24 s (16 k-points) and 62 s (4×4×4 k-mesh) on 4 vCPUs (Intel Xeon).", "r²SCAN single point with band energies (52 atoms, 16 k-points, bands at 28 k-points): 10 s on 16 vCPUs (AMD EPYC).", "r²SCAN single point with band energies (52 atoms, 16 k-points, bands at 36 k-points): 69 s on 4 vCPUs (Intel Xeon 6975P-C).", "r²SCAN+SOC single point with band energies (52 atoms, 16 k-points, with a search for the band edges over many further k-points): 37 s on 16 vCPUs (Intel Xeon).", "Together these used 34 vCPU-minutes.", "Of these, the runs added for a study of the band edges with spin–orbit coupling (methods run: r²SCAN, r²SCAN+SOC) used 23 vCPU-minutes.", "A calculation may also rest on runs that weren't added for it."]}}